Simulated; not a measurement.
{"property": "formation energy and charge levels of a defect in a 2D semiconductor or insulator", "host": "monolayer InSe (GaSe type)", "formula": "InSe", "defect": "the atoms of CH₃ on a site of Se", "symbol": "CH₃_Se", "series": ["Groups on a site of Se, in monolayer InSe, with what is put in changing", "Monolayers with CH₃ on the site of an anion, with the host changing"], "method": "Plane-wave PAW DFT in our DFT code, on a free-standing monolayer that repeats only in its plane, with no symmetry and no vibrations. r²SCAN+rVV10 made 78 rough relaxations in a cell of 36 sites at one k-point, from different sites, remade bonds, random moves and net spins, and from the lowest neutral shapes among 120 relaxations in a learned potential. The search had no starts from the learned potential PET-MAD. In 3,051 other cases its starts gave a neutral form over 0.1 eV (4% of a typical gap) below the other first starts' in 1.0%, and such a form of another defect in 2.4%. That test covered only neutral states. r²SCAN+rVV10 relaxed the lowest few at each charge in the main cell of 144 sites at Γ, and HSE06, which has no dispersion here, relaxed the lowest few of those, and each charge's shape at the next. r²SCAN+rVV10 also tried HSE06's lowest. rev-vdW-DF2 relaxed only r²SCAN+rVV10's lowest, or failing that HSE06's. Each of these three functionals has its own lattice, which is held. Forces were brought under 0.025 eV/Å. The charges from −2 to +2 were tried. The screened hybrid is a single point on HSE06's structure. It is r²SCAN with a share of exact exchange that follows the sheet's calculated screening, from 14% at short range to 100% at long range. Spin–orbit coupling is only in the values that name it, which are single points with any moment along the normal. Each listed charge's lowest state in the main cell was tested by our DFT code's search for lower electronic states. A charged cell is corrected to a lone defect by our own form of the dielectric-slab correction (after Komsa and others, Phys. Rev. X 4, 031044), with r²SCAN+rVV10's static polarisabilities and the far atoms' potentials. The large cell has 256 sites.", "lab_check_and_known_error": "This kind missed its lab check for levels, sites and ionisation energies, and passed it for the type of doping. The levels were measured by tunnelling in Mo and W dichalcogenides on substrates, while these sheets are free, and are themselves uncertain by 0.1 to 0.35 eV. With spin–orbit shifts added, HSE06's one-electron levels missed 21 measured depths by 0.30 eV on average (14% of the gap, against a mark of 10%), mostly by being shallower, and ordered 87% of clearly different pairs rightly. Its charge transition levels missed 12 by 0.29 eV (15%), the screened hybrid's by 0.27 (14%), and both ordered only 55% rightly. HSE06 had the measured type of doping in 24 of 26 cases, and the site, shape or spin in 10 of 14, some of them measured on thicker crystals, and two hosts' ionisation energies missed by 3% on average. Before doubtful measurements were set aside those were 25 of 29, 10 of 15 and, for three hosts, 6%. No formation energy was checked against a measurement. In r²SCAN+rVV10, and mostly in Mo and W dichalcogenides, a cell about twice as large moved formation energies and levels by 0.02 eV on average (under 1% of the mean energy or gap), though a shallow carrier's can move by 0.2. In that functional VASP repeated 49 formation energies to 0.02 eV on average (0.7% of their mean size), and 99 levels to under 0.01 eV (0.3% of the gap). In 59 cases from across this kind, a search with three times the starts found an HSE06 state that was over 0.1 eV lower (4% of a typical gap) at 10 of 195 charges, by up to 0.85 eV, though at none in a Mo or W dichalcogenide.", "definitions": "A defect counts as named while its guests stay near their sites and no other atom leaves its own by most of a bond. Other defects of the same atoms, such as swaps, weren't searched in full. Charge transition levels are thermodynamic, between the lowest shapes and spins found at each charge, and include the weakly screened energy of charging a sheet in vacuum. Of the band gaps, only the screened hybrid's and G₀W₀'s have that energy too, so a level just beyond another method's edge (a negative depth) can be inside a free sheet's gap. The screened hybrid's depths can be a few tenths of an eV too large, as its gap is mostly wider than G₀W₀'s and lacks spin–orbit coupling. A substrate or a dielectric would narrow the gap, and make donors and acceptors shallower. A carrier spreads over the cell if its mean weight on the outer half of the atoms is over 60% of that on all. A charge that is only such a carrier isn't counted, and a method that doesn't hold a charge has no value for its levels. A defect that is positive at mid-gap acts as a donor, and one that is negative as an acceptor, while a neutral one may still be a deep trap. There two charges are given where a level lies within 0.1 eV, and a neutral defect's spread carrier counts as given up. The screening length is 2π times the in-plane polarisability. One-electron levels are Kohn–Sham eigenvalues above that method's valence band, aligned by the far atoms with no charge correction. They're among the ten bands on either side of the last filled one, less those that spread over the cell. Without spin or spin–orbit coupling each holds two electrons. HSE06's solid reservoirs have r²SCAN+rVV10's cells, which are scaled to its own minimum unless they hold layers, chains or molecules. In a limit that is rich in one of the host's elements, the monolayer sets the other's, and no further compound is considered. A method in which the monolayer is unstable against its elements has no such limits. Heights count from the bent sheet, and nearest atoms are in Å from the defect's middle, with z along the normal. Moments are Hirshfeld's. A small v is a vacancy.", "notes": ["At the charge +2, r²SCAN+rVV10 didn't hold a further hole at the defect.", "In r²SCAN+rVV10 the level to the charge -2 lies well inside the conduction band, and isn't listed."], "host_values": {"lattice_constants_Å": {"HSE06": [4.039], "r²SCAN+rVV10": [4.007], "rev-vdW-DF2": [4.049]}, "bonds_in_HSE06_Å": {"In–Se": [2.65], "In–In": [2.8]}, "band_gap_eV": {"HSE06": 2.27, "screened hybrid": 3.18, "r²SCAN+rVV10": 2.07, "rev-vdW-DF2": 1.46, "r²SCAN+rVV10 with spin–orbit coupling": 2.05, "G₀W₀ from r²SCAN, on HSE06's structure": 3.02}, "valence_band_from_the_vacuum_eV": {"HSE06": -6.43, "screened hybrid": -6.95, "r²SCAN+rVV10": -6.27, "rev-vdW-DF2": -6.16, "r²SCAN+rVV10 with spin–orbit coupling": -6.24}, "static_screening_length_in_r²SCAN+rVV10_Å": 40.1, "carriers_trapped_by_the_perfect_sheet": {"about": "In the same cells and methods, the sheet with no defect was searched for a pair of holes or of electrons that traps itself, from joined atoms and broken bonds, and in HSE06 for a single carrier, from a few distortions. A positive depth means that they are lower trapped than in the band, and a negative one that the state is metastable. No barrier to trapping was calculated, and none of this was checked against a measurement.", "states": [{"carriers": "a hole", "structure_in_HSE06": "No bond is made or broken. The largest moment is 0.09 μB, on Se.", "transition": "(+1/0)", "above_the_valence_band_eV": {"HSE06": -0.24, "screened hybrid": 0.2}}, {"carriers": "two holes", "structure_in_HSE06": "One In lies 1.09 Å outwards from a site of In, with 3 Se at 2.52 Å. One In lies 1.09 Å outwards from a site of In, with 3 Se at 2.52 Å. Those two sites are 2.80 Å apart, one above the other.", "transition": "(+2/0)", "above_the_valence_band_eV": {"HSE06": -0.41, "screened hybrid": -0.05, "r²SCAN+rVV10": -0.74}}]}, "formation_energy_eV_per_formula_unit": {"HSE06": -1.29, "r²SCAN+rVV10": -1.2, "rev-vdW-DF2": -0.89}}, "formation_energy_when_neutral_eV": {"from graphite, H₂ gas and solid Se (P3_121)": {"HSE06": 2.55, "r²SCAN+rVV10": 2.46, "rev-vdW-DF2": 2.24, "r²SCAN+rVV10 in the large cell": 2.47}, "on the two limits": "They are lower bounds, since a guest's own compounds with the host's elements may form first, which can raise them by several eV.", "In-rich, with C from graphite and H from H₂ gas": {"HSE06": 1.26, "r²SCAN+rVV10": 1.26, "rev-vdW-DF2": 1.35}, "Se-rich, with C from graphite and H from H₂ gas": {"HSE06": 2.55, "r²SCAN+rVV10": 2.46, "rev-vdW-DF2": 2.24}}, "charge_with_the_Fermi_level_at_mid_gap": {"HSE06": "+1", "screened hybrid": "+1", "r²SCAN+rVV10": "+1 or 0", "rev-vdW-DF2": "+1"}, "charges_stable_within_the_gap": {"HSE06": [1, 0, -1], "screened hybrid": [1, 0, -1]}, "charge_transition_levels": [{"transition": "(+1/0)", "from_the_vacuum_eV": {"HSE06": -5.09, "screened hybrid": -5.14, "r²SCAN+rVV10": -5.21, "rev-vdW-DF2": -5.32, "r²SCAN+rVV10 with spin–orbit coupling": -5.21, "r²SCAN+rVV10 in the large cell": -5.21}, "above_the_valence_band_eV": {"HSE06": 1.35, "screened hybrid": 1.8, "r²SCAN+rVV10": 1.06, "rev-vdW-DF2": 0.84, "r²SCAN+rVV10 with spin–orbit coupling": 1.03, "r²SCAN+rVV10 in the large cell": 1.06}, "below_the_conduction_band_eV": {"HSE06": 0.92, "screened hybrid": 1.38, "r²SCAN+rVV10": 1.01, "rev-vdW-DF2": 0.62, "r²SCAN+rVV10 with spin–orbit coupling": 1.01, "r²SCAN+rVV10 in the large cell": 1.01}}, {"transition": "(0/-1)", "from_the_vacuum_eV": {"HSE06": -4.96, "screened hybrid": -5.02, "r²SCAN+rVV10": -4.99, "rev-vdW-DF2": -5.07, "r²SCAN+rVV10 with spin–orbit coupling": -4.98, "r²SCAN+rVV10 in the large cell": -4.99}, "above_the_valence_band_eV": {"HSE06": 1.47, "screened hybrid": 1.92, "r²SCAN+rVV10": 1.28, "rev-vdW-DF2": 1.08, "r²SCAN+rVV10 with spin–orbit coupling": 1.26, "r²SCAN+rVV10 in the large cell": 1.28}, "below_the_conduction_band_eV": {"HSE06": 0.8, "screened hybrid": 1.25, "r²SCAN+rVV10": 0.79, "rev-vdW-DF2": 0.38, "r²SCAN+rVV10 with spin–orbit coupling": 0.79, "r²SCAN+rVV10 in the large cell": 0.79}}], "agreement_of_the_methods": "HSE06, r²SCAN+rVV10 and rev-vdW-DF2 agree on the sign of the formation energy from the elements, and span 0.31 eV, or 12% of the largest. HSE06, screened hybrid, r²SCAN+rVV10 and rev-vdW-DF2 agree on its charge at mid-gap, though a level lies close to there. From the vacuum, the 4 functionals' (+1/0) levels span 0.23 eV, or 10% of HSE06's gap. From the vacuum, the 4 functionals' (0/-1) levels span 0.11 eV, or 5% of HSE06's gap.", "states": [{"charge": 1, "method": "HSE06", "net_spin_μB": 0, "structure": "One C lies 0.25 Å inwards and 0.27 Å sideways from a site of Se, with 3 H at 1.09 Å and 1 In at 2.20 Å. From it, that site's other neighbours are 2 In at 3.19 Å. One H lies 0.39 Å outwards and 0.88 Å sideways from a site of Se, with 1 C at 1.09 Å. One H lies 0.39 Å outwards and 0.88 Å sideways from a site of Se, with 1 C at 1.09 Å. One H lies 1.06 Å inwards and 0.46 Å sideways from a site of Se, with 1 C at 1.10 Å.", "Bader_charges_e": ["C -0.41", "H +0.02", "H +0.02", "H -0.10"], "one_electron_levels_in_the_gap_eV": {"HSE06": [], "r²SCAN+rVV10 with spin–orbit coupling": ["1.95 (×2): empty", "2.00 (×2): empty"]}, "charge_correction_eV": 0.68, "nearest_atoms": ["C 0.23 0.13 2.37", "H -0.35 0.81 3.00", "H 0.53 -0.71 3.00", "H -0.40 -0.23 1.55", "In 1.98 1.14 1.51", "In 0.01 -2.81 1.17", "In -2.43 1.41 1.17", "Se 2.02 -3.51 2.64", "Se -2.03 3.51 2.64", "Se 4.06 -0.01 2.67", "Se 2.02 3.53 2.67", "Se -4.04 0.00 2.64", "Se -2.02 -3.50 2.64", "In 0.01 -2.36 -1.60", "In -2.04 1.19 -1.60", "In 2.11 1.22 -1.29"]}, {"charge": 0, "method": "HSE06", "net_spin_μB": 1, "structure": "One C lies 0.86 Å outwards and 0.81 Å sideways from a site of Se, with 3 H at 1.09 Å and 1 In at 2.19 Å. From it, that site's other neighbours are 2 In at 3.58 Å. One H lies 0.96 Å outwards and 0.92 Å sideways from a site of Se, with 1 C at 1.09 Å. One H lies 1.69 Å beyond the sheet's outer plane of atoms, leaning from its nearest atom, with 1 C at 1.09 Å. One H lies 0.95 Å outwards and 0.90 Å sideways from a site of Se, with 1 C at 1.09 Å. Around a taken site of Se, In–In has closed from 4.04 to 3.54 Å.", "largest_moments_μB": ["In 0.21", "In 0.21", "In 0.08", "In 0.08"], "Bader_charges_e": ["C -0.38", "H -0.01", "H +0.03", "H -0.01"], "one_electron_levels_in_the_gap_eV": {"HSE06": ["0.04 (×2): up, filled, 66% on Se, 34% on In", "0.82: up, filled, 59% on In, 34% on Se, 5% on H", "0.05 (×2): down, filled, 66% on Se, 34% on In", "1.62: down, empty, 61% on In, 32% on Se, 5% on H"], "r²SCAN+rVV10 with spin–orbit coupling": ["0.04 (×4): filled", "0.67: filled", "1.20: empty"]}, "nearest_atoms": ["C 0.12 0.07 3.53", "H -0.86 0.54 3.60", "H 0.73 0.40 4.37", "H 0.01 -1.01 3.59", "In 1.29 0.74 1.80", "In -2.56 0.56 1.21", "In -0.79 -2.51 1.21", "Se -2.53 2.92 2.53", "Se 1.27 -3.66 2.53", "Se 3.58 -0.33 2.69", "Se 1.51 3.26 2.69", "Se -2.63 -3.81 2.60", "Se -4.61 -0.38 2.60"]}, {"charge": -1, "method": "HSE06", "net_spin_μB": 0, "structure": "One C lies 1.01 Å outwards and 1.04 Å sideways from a site of Se, with 3 H at 1.09 Å and 1 In at 2.18 Å. From it, that site's other neighbours are 2 In at 3.62 Å. One H lies 1.12 Å outwards and 0.98 Å sideways from a site of Se, with 1 C at 1.09 Å. One H lies 1.79 Å beyond the sheet's outer plane of atoms, leaning from its nearest atom, with 1 C at 1.09 Å. One H lies 1.11 Å outwards and 0.99 Å sideways from a site of Se, with 1 C at 1.09 Å. Of the host's atoms, these have drawn together: In–In from 4.04 to 3.00 Å.", "Bader_charges_e": ["C -0.36", "H -0.01", "H +0.01", "H -0.01"], "one_electron_levels_in_the_gap_eV": {"HSE06": ["0.11: filled, 64% on Se, 35% on In", "0.15: filled, 65% on Se, 34% on In", "0.85: filled, 58% on In, 38% on Se"], "r²SCAN+rVV10 with spin–orbit coupling": ["0.11 (×2): filled", "0.15 (×2): filled", "0.80 (×2): filled"]}, "charge_correction_eV": 0.67, "nearest_atoms": ["C 0.27 0.15 3.74", "H -0.72 0.62 3.83", "H 0.91 0.52 4.53", "H 0.17 -0.93 3.82", "In 1.28 0.75 1.90", "In -2.46 0.32 1.36", "In -0.96 -2.28 1.36", "Se 1.17 -3.61 2.57", "Se -2.54 2.82 2.57", "Se 3.60 -0.36 2.72", "Se 1.48 3.30 2.72", "Se -4.71 -0.44 2.62", "Se -2.73 -3.85 2.62"]}], "lowest_neutral_shapes_of_the_search": [{"method": "r²SCAN+rVV10, roughly, in the small cell", "above_the_lowest_eV": 0.0, "net_spin_μB": 1, "structure": "One C lies 0.80 Å outwards and 0.77 Å sideways from a site of Se, with 3 H at 1.09 Å and 1 In at 2.19 Å. From it, that site's other neighbours are 2 In at 3.47 Å. One H lies 0.88 Å outwards and 0.91 Å sideways from a site of Se, with 1 C at 1.09 Å. One H lies 1.66 Å beyond the sheet's outer plane of atoms, leaning from its nearest atom, with 1 C at 1.09 Å. One H lies 0.88 Å outwards and 0.89 Å sideways from a site of Se, with 1 C at 1.09 Å. Around a taken site of Se, In–In has closed from 4.01 to 3.47 Å."}, {"method": "r²SCAN+rVV10, roughly, in the small cell", "above_the_lowest_eV": 0.35, "net_spin_μB": 1, "structure": "One C lies 0.23 Å inwards and 0.15 Å sideways from a site of Se, with 3 H at 1.09 Å and 1 In at 2.20 Å. From it, that site's other neighbours are 2 In at 2.98 and 3.63 Å. One H lies 1.03 Å inwards and 0.60 Å sideways from a site of Se, with 1 C at 1.10 Å. One H lies 0.45 Å outwards and 0.80 Å sideways from a site of Se, with 1 C at 1.09 Å. One H lies 0.35 Å outwards and 0.96 Å sideways from a site of Se, with 1 C at 1.09 Å. Of the host's atoms, these have drawn together: In–In from 4.01 to 3.23 Å."}, {"method": "r²SCAN+rVV10, roughly, in the small cell", "above_the_lowest_eV": 0.35, "net_spin_μB": 1, "structure": "One C lies 0.11 Å inwards and 0.14 Å sideways from a site of Se, with 3 H at 1.10 Å and 1 In at 2.20 Å. From it, that site's other neighbours are 2 In at 3.10 and 3.61 Å. One H lies 0.78 Å inwards and 0.77 Å sideways from a site of Se, with 1 C at 1.10 Å. One H lies 0.43 Å outwards and 1.05 Å sideways from a site of Se, with 1 C at 1.10 Å. One H lies 0.62 Å outwards and 0.71 Å sideways from a site of Se, with 1 C at 1.09 Å."}], "run_times": ["r²SCAN+rVV10 single point in our DFT code (36 atoms): 12 s on 4 vCPUs (AMD EPYC).", "r²SCAN+rVV10 rough relaxations of the search, up to eight in turn, in our DFT code, 16 runs (39 atoms): 161 to 2,597 s each on 4 vCPUs (AMD EPYC 9755).", "relaxations with a learned potential, and not DFT (39 atoms): 15 s on one shared H100.", "r²SCAN+rVV10 single point in our DFT code, 4 runs (144 to 147 atoms): 93 to 224 s each on 16 vCPUs (AMD EPYC, AMD EPYC 9755, Intel Xeon 6975P-C).", "r²SCAN+rVV10 relaxation in our DFT code, in which at least one calculation stopped for want of memory, 8 runs (147 atoms): 181 to 479 s each on 16 vCPUs (AMD EPYC 9755, Intel Xeon 6975P-C).", "r²SCAN+rVV10 relaxation in our DFT code, 11 runs (147 to 259 atoms): 26 to 70 s each on one H100.", "r²SCAN+rVV10 relaxation in our DFT code, 3 runs (147 atoms): 449 to 717 s each on 16 vCPUs (AMD EPYC 9755).", "HSE06 single point in our DFT code (144 atoms): 19 s on one H100.", "HSE06 relaxation in our DFT code, 7 runs (147 atoms): 22 to 70 s each on one H100.", "HSE06 search for a lower electronic state in our DFT code, 3 runs (147 atoms): 75 to 94 s each on one H100.", "r²SCAN+rVV10 search for a lower electronic state in our DFT code, in which at least one calculation stopped for want of memory, 3 runs (147 atoms): 232 to 523 s each on 16 vCPUs (AMD EPYC 9755).", "r²SCAN+rVV10 search for a lower electronic state in our DFT code, 3 runs (147 atoms): 20 to 23 s each on one H100.", "screened hybrid single point in our DFT code (144 atoms): 60 s on one H200.", "screened hybrid single point with a search for a lower electronic state in our DFT code, 3 runs (147 atoms): 104 to 252 s each on one H100.", "rev-vdW-DF2 single point in our DFT code (144 atoms): 96 s on 16 vCPUs (AMD EPYC).", "rev-vdW-DF2 relaxation with a search for a lower electronic state in our DFT code, 3 runs (147 atoms): 438 to 976 s each on 16 vCPUs (AMD EPYC 9755, Intel Xeon 6975P-C).", "r²SCAN+rVV10 spin–orbit single point in our DFT code (144 atoms): 19 s on one H200.", "r²SCAN+rVV10 spin–orbit single point with a search for a lower electronic state in our DFT code, 3 runs (147 atoms): 22 to 76 s each on one H100.", "r²SCAN+rVV10 single point in our DFT code, 2 runs (147 to 256 atoms): 17 to 21 s each on one H100.", "r²SCAN+rVV10 single point in our DFT code, in which at least one calculation stopped for want of memory (147 atoms): 285 s on 16 vCPUs (AMD EPYC 9755)."]}